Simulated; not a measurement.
{"formula": "BiNb2O6", "space_group": "C2/m", "property": "band gap", "method": {"name": "HSE06, without phonons or spin–orbit coupling", "program": "dft", "known_error": "In our tests HSE06 left no gap in two magnets that are measured to have one of about 1 eV or more."}, "notes": ["The calculation keeps the crystal's symmetry, so it could miss a gap that needs orbitals or charges to order, or atoms to pair.", "Spin–orbit coupling, which is left out, can open a gap in a partly filled 4d or 5d shell.", "An atomic sphere holds only a third to three quarters of a 4d or 5d ion's spin.", "The remaining notes are on the crystal's structure and ground state.", "Without a U, r²SCAN can turn an insulating oxide or halide with moments into a metal.", "r²SCAN can give a metal moments that are too large, or that the real one lacks, and can choose the wrong order."], "caution": "The crystal's structure or ground state is in some doubt; see the notes after the results.", "values": {"band_gap_eV": 0.0, "sizes_of_the_largest_moments_within_atomic_spheres_μB": {"Nb": 0.2}}, "structure": {"cell": {"a": 10.084, "b": 3.889, "c": 7.254, "beta": 115.85}, "sites": [["Bi", "2a", 0, 0, 0], ["Nb", "4i", 0.179, 0, 0.6185], ["O", "4i", 0.0197, 0, 0.6867], ["O", "4i", 0.2888, 0, 0.4186], ["O", "4i", 0.3439, 0, 0.8797]], "relaxed_in": "r²SCAN", "starting_structure": "a calculated one from the Alexandria database"}, "ground_state": {"method": "r²SCAN", "program": "dft", "energy_above_hull_meV_per_atom": 115, "band_gap_eV": 0.0, "band_gap_with_spin_orbit_eV": 0.0, "magnetic_order": "antiferromagnetic"}, "notes_on_the_results": {"notes": ["The remaining notes are on the crystal's structure and ground state.", "Spin–orbit coupling takes the ground state's density of states at the Fermi level from 0.13 to 0.23 per eV per atom.", "The moments vanish in a run with spin–orbit coupling, so the magnetic order that is given may exist only without it."]}, "run_times": {"this_property": ["HSE06 single point with band energies, 2 runs (18 atoms, 70 k-points, bands at 14 k-points, spin-polarised): 8.3 to 15 min each on 16 vCPUs (AMD EPYC).", "PBEsol+U single point, 2 runs (18 atoms, 12 k-points, spin-polarised): 4 to 6 s each on 4 vCPUs.", "PBEsol+U search for the lowest filling of the orbitals (18 atoms, 12 k-points, spin-polarised, light settings): 28 s on 4 vCPUs (Intel Xeon 6975P-C).", "Together these used 6.3 vCPU-hours."]}}